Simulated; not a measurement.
{"formula": "ScNbCo2Bi2", "space_group": "Pmn2_1", "property": "Seebeck coefficient against doping and temperature", "of": {"carriers": "holes"}, "method": {"name": "Boltzmann equation at a constant relaxation time, on HSE06's bands with spin–orbit coupling, as our own script fitted them to its levels and r²SCAN's", "program": "The DFT code and BoltzTraP2 26.3.1", "known_error": "In our tests on 16 doped crystals with gaps under 1 eV in r²SCAN, it missed 66 measured coefficients by 20 μV/K in the median, and nine in ten by under 70. Our checks add no k-points between the lines that a note describes, so a value can occasionally be off by several times what they show, above all where many bands cross near an edge, as in a supercell."}, "notes": ["In an intermetallic compound of a transition metal, HSE06 can make the gap far too wide.", "Each mass is that of one parabolic band with as many holes and the same conductivity or Seebeck coefficient. Those are of the holes alone, and count the undoped crystal's own among them.", "The values without an axis are for grains of all orientations side by side.", "While one sign of carrier conducts, the coefficient depends on how the relaxation time changes with energy, and not on its length. The second set of values has scattering in proportion to the density of states, which in doped crystals missed measurements by more, nearly always falling short, and sometimes had the wrong sign.", "Doping only moves the Fermi level in the static crystal's bands, which is crude at 10²¹ per cm³. Phonon drag and polarons are left out, and whether the crystal can be so doped or so heated isn't calculated.", "The remaining notes are on the crystal's structure and ground state.", "r²SCAN puts the magnetic metals Cr, Fe and Co too low in energy beside many of their compounds, so one that has been made can seem unstable, most of all where that element is among its competing phases."], "caution": "Some of these results are doubtful; see the notes after them.", "structure": {"cell": {"a": 4.323, "b": 8.624, "c": 6.109}, "sites": [["Sc", "2a", 0, 0.1251, 0], ["Nb", "2a", 0, 0.6251, 0.0271], ["Co", "2a", 0, 0.3864, 0.2817], ["Co", "2a", 0, 0.8574, 0.2451], ["Bi", "2a", 0, 0.1213, 0.5], ["Bi", "2a", 0, 0.6283, 0.5297]], "relaxed_in": "r²SCAN", "starting_structure": "a calculated one from the Open Quantum Materials Database"}, "values": {"net_doping_per_cm3": [1e+18, 1e+19, 1e+20, 1e+21], "seebeck_coefficient_microvolt_per_K": {"300 K": [501, 306, 137, 50], "600 K": [610, 413, 226, 97], "900 K": [456, 482, 294, 139]}, "seebeck_coefficient_with_scattering_by_density_of_states_microvolt_per_K": {"300 K": [439, 244, 82, 4], "600 K": [536, 338, 153, 21], "900 K": [497, 397, 206, 48]}, "seebeck_coefficient_by_axis_microvolt_per_K": {"a": {"300 K": [503, 307, 136, 36], "600 K": [602, 404, 215, 86], "900 K": [534, 472, 281, 131]}, "b": {"300 K": [474, 279, 115, 93], "600 K": [647, 452, 282, 154], "900 K": [208, 551, 373, 202]}, "c": {"300 K": [504, 310, 142, 59], "600 K": [621, 424, 237, 98], "900 K": [389, 485, 297, 129]}}, "conductivity_over_relaxation_time_1e18_per_ohm_m_s": {"300 K": [0.035, 0.34, 3.1, 20], "600 K": [0.028, 0.27, 2.6, 19], "900 K": [0.031, 0.22, 2.1, 17]}, "conductivity_over_relaxation_time_by_axis_1e18_per_ohm_m_s": {"a": {"300 K": [0.069, 0.69, 6.1, 32], "600 K": [0.054, 0.53, 5.0, 31], "900 K": [0.054, 0.41, 3.9, 28]}, "b": {"300 K": [0.0061, 0.058, 0.43, 5.8], "600 K": [0.0047, 0.046, 0.44, 5.8], "900 K": [0.009, 0.051, 0.51, 5.8]}, "c": {"300 K": [0.029, 0.29, 2.6, 21], "600 K": [0.025, 0.24, 2.3, 19], "900 K": [0.03, 0.21, 2.0, 17]}}, "undoped_seebeck_coefficient_microvolt_per_K": {"600 K": 73, "900 K": -8}, "undoped_seebeck_coefficient_with_scattering_by_density_of_states_microvolt_per_K": {"600 K": 500, "900 K": 274}, "undoped_seebeck_coefficient_by_axis_microvolt_per_K": {"a": {"600 K": 401, "900 K": 214}, "b": {"600 K": -624, "900 K": -389}, "c": {"600 K": -119, "900 K": -139}}, "undoped_conductivity_over_relaxation_time_1e18_per_ohm_m_s": {"600 K": 0.00044, "900 K": 0.021}, "undoped_conductivity_over_relaxation_time_by_axis_1e18_per_ohm_m_s": {"a": {"600 K": 0.00067, "900 K": 0.031}, "b": {"600 K": 0.00018, "900 K": 0.0098}, "c": {"600 K": 0.00047, "900 K": 0.024}}, "undoped_carriers_of_each_sign_per_cm3": {"600 K": 8900000000000000.0, "900 K": 4.9e+17}, "fermi_level_below_the_valence_band_top_eV": {"300 K": [-0.09, -0.03, 0.06, 0.24], "600 K": [-0.24, -0.12, 0.01, 0.21], "900 K": [-0.41, -0.24, -0.06, 0.18]}, "conductivity_mass_in_electron_masses": {"300 K": [0.81, 0.82, 0.92, 1.4], "600 K": [1.0, 1.0, 1.1, 1.5], "900 K": [1.3, 1.3, 1.3, 1.7]}, "seebeck_mass_in_electron_masses": {"300 K": [1.1, 1.1, 1.2, 1.7], "600 K": [1.2, 1.2, 1.3, 1.7], "900 K": [1.5, 1.5, 1.5, 1.8]}, "highest_power_factor_over_relaxation_time_1e10_W_per_m_K2_s": {"300 K": 5.7, "600 K": 18, "900 K": 33}, "doping_at_that_power_factor_per_cm3": {"300 K": 1e+20, "600 K": 1e+21, "900 K": 1e+21}, "seebeck_coefficient_at_that_power_factor_microvolt_per_K": {"300 K": 130, "600 K": 97, "900 K": 139}, "with_a_coefficient_of_at_least_100_microvolt_per_K": {"highest_power_factor_over_relaxation_time_1e10_W_per_m_K2_s": {"600 K": 18}, "doping_at_that_power_factor_per_cm3": {"600 K": 9e+20}, "seebeck_coefficient_at_that_power_factor_microvolt_per_K": {"600 K": 100}}, "gap_of_these_bands_eV": 1.01}, "ground_state": {"method": "r²SCAN", "program": "dft", "energy_above_hull_meV_per_atom": 57, "magnetic_order": "none"}, "notes_on_the_results": {"notes": ["The bands are r²SCAN's, corrected by a fit to HSE06's own levels at 51 k-points. Near the edges the fit misses a point that is left out of it by about 10 meV, on average.", "The bands have a gap of 1.01 eV, against a gap of 0.85 eV in r²SCAN with spin–orbit coupling.", "Within 0.3 eV of their top, the valence bands have maxima at Γ (one valley) and at Γ (one valley, 0.16 eV lower).", "The sums count the calculated bands' states within 1.2 eV of the band edges, with BoltzTraP2's limit on the Fermi function's argument (fd._FD_XMAX) set to 60. For the second set, our script finds the mean squared velocity at each energy in bins of 0.005 meV, on up to eight randomly shifted k-meshes.", "BoltzTraP2 interpolated the bands from 619 k-points that symmetry leaves distinct, and misses further points near the edges by about 2 meV. The crystal's lattice planes lie up to 8.6 Å apart, so each k-point near a band edge was put on a line of 12 across the zone, at right angles to those planes. As a check, the sums were repeated with lines of half as many, and with a Fourier series that is smoother from one line to the next, each time with other random shifts. That changes the given tables of Seebeck coefficients and conductivities by 5% or less, with a coefficient's size taken as at least 86 μV/K and at most 500.", "The undoped crystal's own electrons and holes change the coefficient by 10 μV/K or more up to 10¹⁸ per cm³ at 900 K, and the second set's often at heavier doping and lower temperature too. Those values hang on the gap, and on giving electrons and holes the same relaxation time.", "The undoped values hang on the gap, and the coefficient above all on the assumption that electrons and holes have the same relaxation time. At 900 K the two sets disagree even in its sign, so the bands alone don't settle it. At 600 K they hold only for a perfect crystal, since a real one's defects can outnumber so few carriers. At 300 K so few carriers cross the gap that they aren't given.", "The highest power factor is sought among the dopings of 10¹⁷ to 10²¹ per cm³ that give the coefficient the carriers' own sign, and leave the Fermi level within 0.5 eV of the gap. At 600 and 900 K it is still rising at one of those limits. At 600 K its coefficient is under 100 μV/K in size, so the carriers' own conduction of heat would leave a poor thermoelectric.", "The remaining notes are on the crystal's structure and ground state.", "Spin–orbit coupling narrows the gap in r²SCAN little, if at all. In our tests on such compounds of Pb, Bi or Po, that gap was typically 20 to 30% narrower than HSE06's, which may itself be too wide."]}, "run_times": {"this_property": ["r²SCAN+SOC single point with band energies, 7 runs (12 atoms, 90 k-points): from 29 s (bands at 14 k-points) to 93 s (bands at 49 k-points) on 16 vCPUs, summing to 6.5 min.", "Gaussian-process model of a hybrid's correction to the bands, 4 runs: 2 to 3 s each on 4 vCPUs (AMD EPYC), summing to 9 s.", "HSE06+SOC single point with band energies, 4 runs (12 atoms, 16 k-points, light settings): from 3.5 min (bands at 12 k-points) to 8.3 min (bands at 9 k-points) on 16 vCPUs, summing to 24 min.", "r²SCAN+SOC single point with band energies, 5 runs (12 atoms, 90 k-points, bands at 71 k-points): 95 s to 1.9 min each on 16 vCPUs (Intel Xeon), summing to 8.4 min.", "BoltzTraP2, band interpolation and Boltzmann transport, 3 runs (12 atoms, 30 bands): from 43 s (437 irreducible k-points) to 48 s (619 irreducible k-points) on 4 vCPUs (AMD EPYC), summing to 2.2 min.", "BoltzTraP2, band interpolation and search for valleys (12 atoms, 30 bands, 270 irreducible k-points): 4 s on 4 vCPUs (AMD EPYC).", "Together these used 11 vCPU-hours."]}}